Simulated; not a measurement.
{"formula": "HfNb15", "space_group": "Pm-3m", "property": "optical response and colour of a metal", "method": {"name": "r²SCAN", "program": "dft", "known_error": "In our tests on 21 metals, its reflectance near 633 nm missed the measured one by 4 percentage points in the median, but by 19 to 28 in copper, TiN and AuAl₂, and in an earlier test by 38 in VN."}, "notes": ["The spectrum is that of independent particles, without local fields or spin–orbit coupling. The free electrons' damping isn't calculated, but taken as 0.1 eV. The transitions between bands are smeared by 0.1 eV, and their lifetimes, which would smooth peaks and dips, are left out.", "A reflectance is a flat surface's at normal incidence, and the colour is that of its mirror reflection in daylight. They and ε are means over polarisations. The film is free-standing and has that mean ε, and the sunlight is AM1.5G. The sphere is far smaller than the wavelength, and a value for a range is a mean over photon energy. The dip is the lowest clear local minimum from 390 to 750 nm, and its place is only rough.", "The lowest plasmon is taken as the first energy at which ε₁ rises through zero with an ε₂ under 2, or under 5 if that zero is sharp. The strongest peak of energy loss can lie far higher. Over 8 eV ε₁ often grazes zero, so the plasmon can be many eV wide, and another zero could have counted. Its energy hasn't been tested against measurement."], "values": {"unscreened_plasma_energy_of_free_electrons_eV": 7.48, "lowest_plasmon_eV": 10.44, "interband_onset_eV": null, "reflectance_percent": {"450 nm": 56, "550 nm": 51, "633 nm": 54, "650 nm": 56}, "permittivity_at_633_nm": {"ε1": -3.5, "ε2": 15}, "dip_in_reflectance": {"wavelength_nm": 570, "reflectance_percent": 51}, "interband_ε2": {"0.5 eV": 46, "0.75 eV": 15, "1 eV": 13, "1.25 eV": 14, "1.5 eV": 15, "2 eV": 14, "3 eV": 18, "5 eV": 19}, "plasmonic_quality_−ε1/ε2_at_633_nm": 0.24, "colour_CIELAB": {"L*": 77, "a*": 3, "b*": -4, "C*": 5}, "sunlight_absorbed_by_an_opaque_piece_percent": 30, "daylight_through_a_10_nm_film_percent": 25, "absorption_of_a_small_sphere_in_water_um2_per_um3": {"400 to 700 nm": 14, "700 to 1350 nm": 4.1}, "mean_interband_ε2_from_800_to_2500_nm": 17}, "structure": {"cell": {"a": 6.636}, "sites": [["Hf", "1a", 0, 0, 0], ["Nb", "1b", 0.5, 0.5, 0.5], ["Nb", "3c", 0, 0.5, 0.5], ["Nb", "3d", 0.5, 0, 0], ["Nb", "8g", 0.2536, 0.2536, 0.2536]], "relaxed_in": "r²SCAN", "starting_structure": "a guess, made by putting other elements into another crystal's structure, and relaxing or resizing it with learned potentials"}, "ground_state": {"method": "r²SCAN", "program": "dft", "energy_above_hull_meV_per_atom": 20, "magnetic_order": "none"}, "notes_on_the_results": {"notes": ["The mean ε₁ first rises through zero at 2.15 eV, but with an ε₂ of 17 that is too damped to count as a plasmon. The lowest zero that is sharp, or has little loss, is the plasmon at 10.44 eV.", "Up to 8 eV, the mean ε₂ of the transitions between bands has local peaks of 21 at 2.7 eV and 25 at 4.7 eV. It is already over 1 at 0.3 eV, the lowest energy that is looked at, so no onset is given. A clear window, in which it stays under 1 just above the plasmon, is looked for only where the plasmon lies under 5 eV.", "Between 0.5 and 5 eV, a small sphere of it in water absorbs with its most prominent peak at 4.04 eV, where its cross-section for each volume is 27 μm² per μm³ and ε is 1.0 + 15i. The sphere's plasmon needs ε₁ near −3.5 and a small ε₂."]}, "run_times": {"this_property": ["r²SCAN single point with independent-particle optics (16 atoms, 256 k-points, 285 bands, k·p interpolation between the k-points): 2.9 min on 4 vCPUs (AMD EPYC)."]}}